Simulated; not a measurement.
{"formula": "WB", "space_group": "I4_1/amd", "property": "relaxed structure and ground state", "method": {"name": "SCAN", "program": "VASP 6.6.1", "in_general": "The crystal is relaxed with density functional theory in VASP, a plane-wave PAW code, using SCAN, a meta-GGA functional, with spin. DFT starts from a learned potential's guess (PET-MAD or PET-OMat) where that lies near the starting structure, and from the starting structure too where the guess goes far. A few collinear magnetic orders are tried wherever a moment survives, and the relaxation keeps the starting symmetry unless such an order lowers it. All this is at 0 K, for perfectly ordered crystals, without zero-point energy, spin–orbit coupling, a Hubbard U or long-range dispersion forces. VASP gives the energies, forces and stresses, and our own optimiser moves the atoms and the cell, with the stress corrected for the finite cutoff."}, "values": {"volume_Å3_per_atom": 10.22, "density_g_per_cm3": 15.81, "formation_energy_eV_per_atom": -0.28, "band_gap_eV": 0.0, "magnetic_order": "none"}, "structure": {"origin_choice": 2, "cell": {"a": 3.115, "c": 16.857}, "sites": [["W", "8e", 0, 0.25, 0.0724], ["B", "8e", 0, 0.25, 0.219]], "relaxed_in": "SCAN", "starting_structure": "a measured one from the Crystallography Open Database", "before_relaxation": {"space_group": "I4_1/amd", "origin_choice": 2, "cell": {"a": 3.115, "c": 16.93}, "sites": [["W", "8e", 0, 0.25, 0.072], ["B", "8e", 0, 0.25, 0.227]]}}, "measured": ["Measured at an unlisted temperature: a = 3.115 Å and c = 16.930 Å (Wyckoff, Crystal Structures, volume 1, 1963; COD 9008954). The relaxed volume is 0.4% smaller. In the measured cell, the relaxed fractional coordinates put every atom within 0.14 Å of its measured place. One B atom's 2 nearest B in the measured crystal lie at a mean of 1.74 Å, and in the relaxed one the same atoms lie at a mean of 1.88 Å. Either the calculation or the measurement may be at fault, since published coordinates are often much less sure than the cell."], "notes_on_the_results": {"notes": ["Relaxed WB: space group I4_1/amd, 8 atoms in the primitive cell, 10.22 Å³ per atom, 15.81 g/cm³", "Neighbours: W has 7 B (4 at 2.31, 2 at 2.34 and 1 at 2.47 Å) and 10 W (4 at 2.83, 2 at 2.89 and 4 at 3.11 Å). B has 2 B at 1.88 Å (112° apart) and 7 W (4 at 2.31, 2 at 2.34 and 1 at 2.47 Å).", "Formation energy: −0.280 eV per atom, from bcc W (space group Im-3m) and α-rhombohedral B (space group R-3m).", "Magnetism: no moments. No lower state came from starting with parallel spins.", "Band gap (SCAN): none, so it is a metal. The density of states at the Fermi level, averaged over about 0.1 eV, is 0.28 per eV per atom."]}, "run_times": {"this_calculation": ["VASP, SCAN single point, 4 runs (8 atoms): from 3.8 min (675 k-points) to 31 min (288 k-points, spin-polarised, light settings) on 4 vCPUs (Intel Xeon), summing to 45 min.", "The learned potential PET-OMat, finite-difference Hessian to precondition DFT's relaxation, 2 runs (8 atoms): 7 to 9 s each on 4 vCPUs (Intel Xeon).", "VASP, SCAN relaxation (8 atoms, 256 k-points, 4 steps): 8.3 min on 4 vCPUs (Intel Xeon).", "VASP, SCAN relaxation (8 atoms, 675 k-points, 3 steps): 2.4 min on 16 vCPUs (AMD EPYC).", "VASP, SCAN single point with band energies (8 atoms, 675 k-points, bands at 157 k-points): 2.5 min on 16 vCPUs (AMD EPYC).", "Together these used 4.9 vCPU-hours."]}}